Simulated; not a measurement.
{"material": "amorphous SiO₂/largely crystalline HfO₂ with an oxide layer of 75% Ce and 25% Dy", "family": "dipole layers between amorphous silica and largely crystalline hafnia", "design": {"dopant": "Ce", "codopant": "Dy", "share": 25}, "added_cations_1e14_per_cm2": {"Ce": 5.44, "Dy": 1.81}, "method": "Learned potentials made this structure. NEP89 quenched the two films, and PET-MAD relaxed them, and then, with every mass set to 25 u, melted the middle of the stack at 5000 K, held it at 3200 K for 4.5 ps, cooled it to 1400 K in 9 ps and then to 100 K, and relaxed it. r²SCAN in our DFT code at 500 eV (PAW, Γ point, dipole correction) then relaxed it for up to 12 steps, towards 0.12 eV/Å. Atoms tagged 0 stayed where the potentials put them, and those tagged 2 moved as one body. The undoped stacks' and crystalline oxides' values were calculated beforehand in our DFT code, with the same PAW files. A threshold shift is the vacuum step of a blank, which is the same stack with a layer of HfO₂, less this stack's. The learned potential is poor for open 4f shells, so it melted Y in place of Dy, and only the DFT relaxation tells the two apart. There Dy is trivalent, with its 4f electrons held in the core, so their levels are left out of the gap.", "check_against_measurements": "This method missed its check: for six elements, differences between mean shifts were 0.32 V off, where 0.25 was allowed and predicting no change gives 0.44. That supports a large change's direction, and not its size. The other quantities are unchecked. No measured shift was compared for Ce. Measured with Dy alone, in other stacks: about −0.25 V from a 1 nm cap, of which an unknown share reached the interface (Van Elshocht et al., Journal of Vacuum Science and Technology B 27, 209, 2009).", "limits": "There is no silicon channel, gate metal or fixed charge, and the layer was put at the interface by hand. The potentials have no explicit long-range electrostatics. PET-MAD's energies favour large dipoles more than r²SCAN's do, so it probably exaggerates differences between layers. The slab's free faces can set its gap. The melt's height is fixed by an assumed volume for each oxide, which the added thickness mostly repeats.", "note": "This is one small glass. Its step scatters from glass to glass by 0.6 to 1.2 V, depending on the layer, so only the mean of many is a prediction. A state's shares are as our DFT code divides it among the atoms, and another division would give other shares.", "caution": "Some of these results are doubtful; see the notes after them.", "zero_of_the_shifts": "The blank only adds HfO₂ to HfO₂, which should shift nothing, yet its vacuum step lies 0.26 ± 0.05 V from that of the stack with no layer, for an unknown cause. So the zero of these shifts is unsure by about that much, and those from the blank were mostly more negative than the measured ones.", "threshold_shift_of_all_cells_V": {"mean": -0.391, "standard_error": 0.057, "cells": 126, "mean_from_the_stack_with_no_layer": -0.13}, "r2SCAN": {"vacuum_step_hafnia_less_silica_eV": -0.541, "slab_gap_eV": 1.082, "highest_filled_state_shares": {"O": 0.9, "Si": 0.0, "Hf": 0.04, "Ce": 0.06, "Dy": 0.0}, "lowest_empty_state_shares": {"O": 0.05, "Si": 0.0, "Hf": 0.0, "Ce": 0.95, "Dy": 0.0}, "threshold_shift_V": -0.475, "largest_force_left_eV_per_angstrom": 0.118, "dopants": {"Ce": {"effective_coordination_number": 4.73, "oxygen_bond_angstrom": 2.202, "share_of_its_oxygens_on_Si": 0.33, "share_of_its_oxygens_on_Hf": 0.74}, "Dy": {"effective_coordination_number": 4.31, "oxygen_bond_angstrom": 2.216, "share_of_its_oxygens_on_Si": 0.67, "share_of_its_oxygens_on_Hf": 0.33}}, "Si_O_Si_bridges": 38, "oxygens_on_one_Si": 20, "O_O_bonds": 0}, "structure_from_the_learned_potentials": {"cell_angstrom": [10.5, 10.5, 30.0], "elements": "O Si O O O Si Si Si Si O O Si O O O O Si O O O O O O Si O Si O O O O O Si O O O O Si O O Si O O Si O Si Si O O O Si Si Si Si O Si Si O Si O O O Si Si O O O O O O O O O O Hf O O O Hf Hf Hf O O O Hf O O O O Hf Hf Hf Hf O Hf Hf O O O O O Hf Hf O O O Hf Hf Hf O O O O O O O Hf O O O O O O O Hf O O Hf Hf Hf O O Hf O O O O Hf O O O O O O Hf O Ce Ce O Ce Ce Ce O O O O O Ce Dy O O O O O Dy O O O", "tags": "10011101111111000001100011010111011110101011100001010001110100000111000122221112212121111111212211222121222122221112111221121212211122112211221211111111111111111111111", "positions_angstrom": [[5.693, 0.622, 12.214], [4.524, 10.298, 6.122], [1.972, 4.996, 6.668], [2.993, 10.374, 9.971], [0.18, 8.371, 16.242], [6.004, 4.208, 11.993], [3.104, 3.962, 7.238], [0.642, 8.317, 12.478], [5.586, 9.598, 11.619], [0.583, 7.959, 10.88], [4.611, 9.588, 16.524], [2.831, 10.224, 11.606], [6.774, 0.998, 14.586], [9.134, 3.261, 10.987], [4.598, 0.019, 7.76], [3.506, 0.895, 5.459], [0.924, 6.164, 7.133], [7.426, 4.479, 6.515], [9.435, 8.549, 8.832], [4.215, 7.955, 14.305], [1.499, 9.717, 12.339], [1.912, 10.171, 7.064], [0.801, 6.593, 8.702], [9.848, 1.529, 6.466], [4.017, 9.152, 12.005], [9.221, 3.805, 15.676], [3.828, 8.836, 5.898], [9.533, 1.13, 12.442], [4.62, 3.964, 6.571], [0.16, 4.536, 15.844], [4.532, 6.167, 10.41], [10.221, 7.318, 9.701], [3.237, 8.404, 8.416], [8.694, 2.732, 16.845], [7.183, 4.925, 11.143], [2.635, 4.32, 12.485], [5.808, 1.685, 13.466], [7.57, 10.186, 7.715], [9.336, 6.162, 10.459], [2.565, 8.672, 6.942], [0.661, 1.845, 10.411], [9.697, 3.078, 6.873], [9.62, 1.681, 10.893], [6.766, 8.775, 12.257], [10.22, 1.742, 13.831], [2.15, 1.126, 6.342], [9.974, 0.565, 7.779], [9.91, 5.659, 6.749], [6.497, 2.114, 7.102], [4.763, 4.815, 9.614], [7.138, 0.727, 6.532], [3.438, 10.329, 17.418], [8.919, 4.444, 7.221], [8.658, 4.427, 8.839], [4.135, 9.626, 9.045], [8.594, 4.697, 10.405], [5.465, 9.48, 9.969], [5.197, 8.254, 15.519], [6.092, 4.233, 8.717], [3.073, 1.257, 12.044], [2.488, 2.455, 7.238], [8.942, 10.105, 8.597], [6.124, 3.7, 7.174], [1.508, 7.546, 6.459], [8.492, 1.073, 5.687], [9.738, 8.473, 13.178], [8.836, 0.518, 10.004], [5.327, 5.244, 13.02], [3.309, 4.565, 8.703], [6.03, 0.002, 5.586], [0.724, 1.404, 5.609], [4.863, 3.666, 10.846], [3.549, 2.727, 22.723], [5.299, 3.844, 23.005], [0.052, 5.254, 22.523], [5.292, 5.215, 24.473], [3.158, 9.235, 18.615], [7.211, 0.149, 20.356], [8.837, 2.745, 18.958], [7.052, 1.261, 24.114], [7.05, 0.004, 22.532], [8.728, 3.935, 20.842], [1.798, 10.465, 24.486], [3.762, 5.103, 16.915], [7.046, 7.978, 22.715], [1.861, 1.272, 20.243], [8.956, 1.327, 20.494], [10.179, 0.486, 14.842], [1.759, 7.655, 19.033], [3.382, 10.453, 20.369], [0.032, 5.233, 20.344], [0.082, 10.222, 16.686], [3.537, 5.255, 22.523], [6.792, 5.27, 16.964], [8.803, 3.843, 23.007], [8.796, 5.217, 24.474], [2.093, 0.325, 16.711], [5.349, 4.081, 16.357], [8.804, 10.465, 24.484], [5.3, 10.466, 24.487], [5.297, 9.096, 23.014], [3.468, 5.226, 20.435], [3.546, 0.003, 22.53], [0.282, 9.241, 18.797], [0.052, 2.728, 22.725], [3.543, 6.506, 24.108], [1.8, 3.845, 23.011], [0.102, 0.149, 20.3], [0.051, 0.005, 22.526], [0.045, 7.979, 22.718], [5.303, 2.408, 24.534], [1.792, 7.658, 24.538], [2.669, 3.266, 16.409], [1.528, 7.197, 13.292], [6.544, 7.189, 20.27], [3.55, 1.258, 24.114], [4.423, 2.235, 14.109], [0.079, 3.81, 18.872], [3.96, 1.003, 18.436], [1.802, 2.407, 24.541], [5.297, 7.655, 24.536], [1.615, 6.444, 20.608], [7.651, 4.429, 18.599], [7.044, 6.508, 24.103], [2.444, 6.742, 17.318], [7.042, 5.254, 22.519], [2.799, 3.328, 14.402], [8.797, 9.096, 23.01], [0.051, 1.256, 24.114], [10.432, 1.229, 18.389], [5.283, 9.836, 20.772], [7.019, 5.251, 20.371], [7.053, 2.729, 22.72], [8.793, 7.658, 24.535], [6.977, 9.523, 18.721], [5.266, 5.584, 18.601], [1.795, 9.096, 23.011], [3.545, 7.978, 22.724], [1.821, 9.262, 20.868], [2.979, 5.342, 14.923], [1.796, 5.216, 24.485], [8.8, 2.408, 24.541], [8.818, 9.352, 20.794], [0.045, 6.51, 24.108], [6.576, 2.938, 12.773], [5.369, 7.804, 18.729], [2.399, 2.888, 11.004], [8.118, 4.981, 15.557], [1.828, 2.581, 18.343], [8.822, 7.882, 18.935], [6.843, 0.696, 16.864], [7.018, 1.611, 18.893], [8.548, 10.233, 16.77], [7.431, 7.092, 17.651], [8.859, 6.41, 20.514], [0.054, 6.554, 18.641], [3.68, 6.515, 12.788], [8.057, 9.599, 13.792], [1.829, 4.004, 20.936], [3.704, 7.176, 19.9], [3.026, 4.335, 18.671], [5.273, 4.265, 20.926], [9.243, 2.925, 14.305], [1.019, 6.514, 15.559], [6.667, 8.808, 15.276], [5.168, 6.884, 16.437], [1.206, 2.355, 13.647]]}, "structure_after_r2SCAN": {"cell_angstrom": [10.5, 10.5, 30.0], "elements": "O Si O O O Si Si Si Si O O Si O O O O Si O O O O O O Si O Si O O O O O Si O O O O Si O O Si O O Si O Si Si O O O Si Si Si Si O Si Si O Si O O O Si Si O O O O O O O O O O Hf O O O Hf Hf Hf O O O Hf O O O O Hf Hf Hf Hf O Hf Hf O O O O O Hf Hf O O O Hf Hf Hf O O O O O O O Hf O O O O O O O Hf O O Hf Hf Hf O O Hf O O O O Hf O O O O O O Hf O Ce Ce O Ce Ce Ce O O O O O Ce Dy O O O O O Dy O O O", "tags": "10011101111111000001100011010111011110101011100001010001110100000111000122221112212121111111212211222121222122221112111221121212211122112211221211111111111111111111111", "positions_angstrom": [[5.803, 0.618, 12.087], [4.524, 10.298, 6.122], [1.972, 4.996, 6.668], [3.011, 10.371, 9.975], [0.395, 8.29, 16.08], [6.067, 4.18, 11.955], [3.104, 3.962, 7.238], [0.728, 8.296, 12.442], [5.671, 9.582, 11.548], [0.64, 8.006, 10.832], [4.69, 9.528, 16.359], [2.907, 10.219, 11.613], [6.889, 0.939, 14.467], [9.215, 3.257, 10.963], [4.598, 0.019, 7.76], [3.506, 0.895, 5.459], [0.924, 6.164, 7.133], [7.426, 4.479, 6.515], [9.435, 8.549, 8.832], [4.263, 7.897, 14.175], [1.597, 9.695, 12.367], [1.912, 10.171, 7.064], [0.801, 6.593, 8.702], [9.848, 1.529, 6.466], [4.109, 9.166, 11.98], [9.375, 3.716, 15.546], [3.828, 8.836, 5.898], [9.595, 1.055, 12.361], [4.62, 3.964, 6.571], [0.358, 4.353, 15.719], [4.556, 6.159, 10.381], [10.241, 7.338, 9.701], [3.237, 8.404, 8.416], [8.825, 2.643, 16.686], [7.23, 4.926, 11.114], [2.687, 4.294, 12.338], [5.927, 1.645, 13.365], [7.57, 10.186, 7.715], [9.409, 6.15, 10.475], [2.565, 8.672, 6.942], [0.678, 1.787, 10.335], [9.697, 3.078, 6.873], [9.64, 1.661, 10.841], [6.857, 8.757, 12.165], [10.325, 1.693, 13.712], [2.15, 1.126, 6.342], [9.974, 0.565, 7.779], [9.91, 5.659, 6.749], [6.497, 2.114, 7.102], [4.776, 4.795, 9.604], [7.138, 0.727, 6.532], [3.529, 10.248, 17.279], [8.919, 4.444, 7.221], [8.658, 4.427, 8.839], [4.135, 9.626, 9.045], [8.65, 4.695, 10.404], [5.49, 9.429, 9.912], [5.256, 8.199, 15.374], [6.092, 4.233, 8.717], [3.158, 1.264, 11.999], [2.488, 2.455, 7.238], [8.942, 10.105, 8.597], [6.124, 3.7, 7.174], [1.508, 7.546, 6.459], [8.492, 1.073, 5.687], [9.824, 8.416, 13.138], [8.805, 0.53, 9.979], [5.383, 5.202, 12.985], [3.309, 4.565, 8.703], [6.03, 0.002, 5.586], [0.724, 1.404, 5.609], [4.901, 3.654, 10.826], [3.642, 2.577, 22.538], [5.392, 3.694, 22.819], [0.146, 5.104, 22.337], [5.386, 5.065, 24.288], [3.232, 9.119, 18.429], [7.31, 0.023, 20.191], [8.935, 2.63, 18.79], [7.145, 1.111, 23.929], [7.143, -0.146, 22.347], [8.812, 3.79, 20.649], [1.891, 10.315, 24.301], [3.899, 4.989, 16.765], [7.14, 7.828, 22.53], [1.956, 1.121, 20.056], [9.05, 1.198, 20.328], [10.354, 0.461, 14.735], [1.848, 7.534, 18.869], [3.477, 10.314, 20.212], [0.138, 5.105, 20.174], [0.196, 10.119, 16.555], [3.631, 5.105, 22.338], [6.939, 5.207, 16.777], [8.896, 3.693, 22.822], [8.889, 5.068, 24.289], [2.19, 0.277, 16.595], [5.497, 4.081, 16.067], [8.898, 10.315, 24.299], [5.393, 10.316, 24.302], [5.39, 8.946, 22.829], [3.562, 5.1, 20.263], [3.639, -0.147, 22.345], [0.343, 9.114, 18.626], [0.145, 2.578, 22.54], [3.636, 6.356, 23.923], [1.893, 3.695, 22.826], [0.191, 0.018, 20.134], [0.144, -0.145, 22.341], [0.139, 7.829, 22.533], [5.396, 2.258, 24.348], [1.885, 7.508, 24.352], [2.854, 3.129, 16.254], [1.605, 7.128, 13.19], [6.699, 7.063, 20.029], [3.644, 1.108, 23.929], [4.535, 2.17, 14.001], [0.173, 3.69, 18.699], [4.113, 0.875, 18.303], [1.895, 2.258, 24.356], [5.39, 7.505, 24.351], [1.722, 6.31, 20.442], [7.759, 4.338, 18.411], [7.138, 6.358, 23.918], [2.562, 6.603, 17.173], [7.135, 5.104, 22.333], [2.896, 3.252, 14.287], [8.891, 8.946, 22.825], [0.145, 1.107, 23.929], [10.515, 1.111, 18.229], [5.384, 9.675, 20.578], [7.121, 5.118, 20.204], [7.147, 2.579, 22.535], [8.886, 7.508, 24.35], [7.07, 9.438, 18.522], [5.374, 5.472, 18.376], [1.888, 8.946, 22.826], [3.638, 7.829, 22.539], [1.916, 9.113, 20.677], [3.069, 5.257, 14.774], [1.889, 5.066, 24.299], [8.894, 2.258, 24.356], [8.896, 9.223, 20.611], [0.139, 6.36, 23.922], [6.684, 2.91, 12.69], [5.447, 7.706, 18.541], [2.396, 2.843, 10.939], [8.347, 4.959, 15.435], [1.917, 2.483, 18.211], [8.905, 7.725, 18.796], [6.928, 0.521, 16.738], [7.124, 1.491, 18.711], [8.652, 10.076, 16.506], [7.539, 7.034, 17.413], [8.976, 6.269, 20.385], [0.158, 6.424, 18.474], [3.737, 6.471, 12.668], [8.155, 9.562, 13.711], [1.931, 3.852, 20.731], [3.804, 7.049, 19.724], [3.167, 4.19, 18.5], [5.368, 4.132, 20.733], [9.335, 2.877, 14.15], [1.131, 6.388, 15.444], [6.722, 8.754, 15.125], [5.244, 6.833, 16.273], [1.289, 2.333, 13.449]]}, "notes_on_the_results": {"known_limit": "Where our DFT code holds a lanthanide's 4f shell in the core, it uses pslibrary's PAW files with an added f projector. That projector was set by agreement with VASP, so a repeat in VASP isn't wholly independent. "}, "run_times": ["melt and quench of 2 cells with the learned potential PET-MAD, 64 runs (167 atoms): 2,269 to 6,037 s each on 4 vCPUs (AMD EPYC, Intel Xeon).", "r²SCAN relaxation in our DFT code, 127 runs (167 atoms): 453 to 4,989 s each on 16 vCPUs (AMD EPYC, Intel Xeon).", "HSE06 single point in our DFT code, 4 runs (167 atoms): 740 to 1,771 s each on 16 vCPUs (Intel Xeon).", "r²SCAN relaxation in our DFT code, with no result as it passed its time limit: 21,604 s on 16 vCPUs (Intel Xeon)."]}